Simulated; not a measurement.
{"step": "Zn(iPr-amd)(C2H5)* → Zn(iPr-amd)* + C2H5*", "abbreviations": {"iPr-amd": "N,N'-diisopropylacetamidinate, C8H17N2"}, "face": "Co(0001)", "about": "Part of a network of reactions for the thermal atomic layer deposition of Co on itself. The slab was cut from the crystal at rev-vdW-DF2's lattice (a = 2.478, c = 4.003 Å), and is 6.0 Å thick, with its lowest 50% of atoms held. It's a magnet in rev-vdW-DF2, with up to 1.7 μB on an atom, and the learned potentials that proposed its structures take no spin. In rev-vdW-DF2's tests of this slab with Cl, CO and an adatom, a finer k-mesh than the energies' moved an energy of adsorption by up to 0.02 eV (1.2%), a wider cell (where the site was the same) by 0.01 eV (0.7%), and more held layers by 0.02 eV (0.9%), where the percentages are of those energies' mean size. r²SCAN+rVV10 makes the clean slab a stronger magnet than rev-vdW-DF2 does (1.80 μB an atom against 1.67), and can stand apart on it: counted from CH₄ and H₂, it puts a C atom 0.67 eV higher, against at most 0.13 on the pure metals without spin.", "method": "Plane-wave PAW DFT in our DFT code. rev-vdW-DF2 made the structures and vibrations, from starts that learned potentials proposed, and r²SCAN+rVV10, optB88-vdW and RPBE are single points on those structures. optB88-vdW is close kin to rev-vdW-DF2, so their agreement shows little, and RPBE has no dispersion, so it binds large fragments too weakly. A star marks what is adsorbed. Each fragment is alone in its cell on a clean face, where a film that grows is crowded and rough. Energies are electronic, with no zero-point energy unless they say so. The slab is Co100, with its lowest 50 atoms held, in a cell of 1.33 nm² by 25 Å, with a dipole correction. Its k-mesh is 2×2 shifted for structures and 2×2 shifted for energies, which are extrapolated from a Gaussian smearing of 0.2 eV. Each energy had a search for lower electronic states. rev-vdW-DF2's also tested for a magnet, and the other methods have spin only where it found one. Wavenumbers are with the slab held still, so by the reduced mass the stretch of a bond to one of its atoms is too low, by up to about half where that atom is much the lighter. Reactants and products are each at their lowest found, and apart, from runs that aren't among those timed here. Free molecules and solids were relaxed in rev-vdW-DF2 too, in cells and meshes of their own, and each method has one cutoff for them and the slab. Atoms count as bonded within 1.22 times the sum of their covalent radii plus 0.1 Å, and hollows of different stacking aren't told apart.", "search": "The learned potential PET-MAD began 18 scans and 40 guesses with the bonds half made, and refined the lowest, which it also tried at 24 other places. Another learned potential climbed from 32 copies of the lowest tops. A second search began from a low pose of Zn(iPr-amd)(C2H5)* that DFT had relaxed. DFT tried 5 of the lowest paths, and a lower one may exist. Moves between sites and conformers are taken to be faster than the step. One calculator jumped between all these structures, which is the likely cause of any warning on its trajectory's energy.", "known_errors": ["Against 15 barriers of small molecules on Ru, Rh, Ir and NiAl, derived from measurements (three are those of functionals that match molecular beams, one of them RPBE), the mean absolute error was 0.41 eV (46% of the mean size) in rev-vdW-DF2, 0.50 (55%) in r²SCAN+rVV10, 0.35 (39%) in optB88-vdW and 0.16 (18%) in RPBE. On average rev-vdW-DF2 put the 7 from the gas 0.56 eV (77%) too low, the 5 splittings on the surface 0.29 eV (31%) too low and the 3 recombinations 0.28 eV (22%) too high. In rev-vdW-DF2, 29 differences between them of over 0.2 eV (0.87 on average) were 58% off, and 86% had the right sign. So rev-vdW-DF2 missed our pass mark (0.2 eV and 25%, with differences under 50% off and 85% right in sign). RPBE met it. Trends between faces are barely tested. No measured case had a halogen, a precursor or a large ligand, or was on Mo or a silicide.", "In all 26 whole reactions that were checked against tabulated enthalpies (of metal halides, carbonyls and RuO₄), all four methods put the way from the gaseous precursor to the film too far uphill, by a mean 1.6 to 1.9 eV a molecule (47% to 57% of the mean size). Their spread doesn't show this error, and how it's shared among the steps is unknown.", "A random 162 steps were searched again on PET-MAD alone, about three times as hard and from another seed. In rev-vdW-DF2 its top was over 0.1 eV lower (about 14% of a typical barrier) in 24, and that much higher in 11. Only 10 of the lower ones were converged saddles that lead to the products, and those were at most 0.5 eV lower.", "As a test of the program alone, VASP made r²SCAN+rVV10 single points on the same structures for 1099 steps of smaller fragments without spin. Its barriers differed from our DFT code's by a mean 0.004 eV (0.6% of their mean size), and by at most 0.03."], "outcome": "The top is a saddle that was converged on DFT's forces, with a negative curvature along its mode. DFT relaxations from its two sides gave the structures before and after it. Those could stop at 0.05 eV/Å, so either may be a shelf and no true minimum.", "top_above_the_reactants_eV": {"rev-vdW-DF2": 0.43, "r²SCAN+rVV10": 0.43, "optB88-vdW": 0.5, "RPBE": 0.72, "range": "0.29 eV, 56% of their mean size (0.07 eV without RPBE)"}, "top_above_the_free_molecule_eV": {"rev-vdW-DF2": -1.79, "r²SCAN+rVV10": -2.21, "optB88-vdW": -1.88, "RPBE": 1.14, "range": "3.35 eV, 191% of their mean size (0.42 eV without RPBE)", "signs": "differ, but only by RPBE's"}, "reaction_energy_eV": {"rev-vdW-DF2": -0.22, "r²SCAN+rVV10": -0.36, "optB88-vdW": -0.04, "RPBE": 0.1, "range": "0.46 eV, 256% of their mean size (0.32 eV without RPBE)", "signs": "differ, but only by RPBE's"}, "rates": {"about": "By transition-state theory, at kT/h over the highest in free energy of the top and the two sides, with no tunnelling, diffusion or count of equivalent paths. Where two fragments meet, a constant is per site, and is to be multiplied by both coverages. The adsorbate's atoms vibrate harmonically on a rigid slab, with imaginary modes and those under 50 cm⁻¹ raised to that, which understates the entropy of what is loosely bound.", "°C": [200, 300, 400], "forward": {"rev-vdW-DF2_zero_point_change_to_the_top_eV": -0.04, "rev-vdW-DF2_prefactor_over_the_top_at_300_°C_per_s": "1.1e+12", "log10_rate_constant_per_s": {"rev-vdW-DF2": [8.0, 8.7, 9.2], "r²SCAN+rVV10": [8.0, 8.7, 9.2], "optB88-vdW": [7.1, 8.0, 8.6], "RPBE": [4.9, 6.1, 7.0], "range": [3.1, 2.6, 2.2], "range_without_RPBE": [0.9, 0.7, 0.6]}}, "backward": {"rev-vdW-DF2_zero_point_change_to_the_top_eV": 0.02, "rev-vdW-DF2_prefactor_over_the_top_at_300_°C_per_s": "6.1e+12", "log10_rate_constant_per_s": {"rev-vdW-DF2": [5.7, 6.9, 7.8], "r²SCAN+rVV10": [4.1, 5.7, 6.7], "optB88-vdW": [6.8, 7.8, 8.6], "RPBE": [6.0, 7.2, 8.0], "range": [2.7, 2.1, 1.9], "range_without_RPBE": [2.7, 2.1, 1.9]}}, "from_the_gas": {"about": "Of an ideal gas that is trapped at every collision, and then either leaves or takes this step, on 15 sites a nm².", "collisions_per_site_and_s_at_10_Pa": [5300.0, 4800.0, 4400.0], "log10_chance_per_collision": {"rev-vdW-DF2": [0.0, 0.0, 0.0], "r²SCAN+rVV10": [0.0, 0.0, 0.0], "optB88-vdW": [0.0, 0.0, 0.0], "RPBE": [-20.6, -18.5, -16.9], "range": [20.6, 18.5, 16.9], "range_without_RPBE": [0.0, 0.0, 0.0]}}}, "in_rev-vdW-DF2": {"apart": {"Zn(iPr-amd)(C2H5)*": "Zn to 3 Co; N to 2 Co", "Zn(iPr-amd)*": "Zn to 3 Co; N to 2 Co", "C2H5*": "C to 3 Co; C to 1 Co"}, "along_the_path": {"before": {"eV_against_the_top_on_the_structures_mesh": -0.34, "parting_Zn1–C2_Å": 2.02, "bonded": "Zn to 3 Co; N to 2 Co"}, "top": {"eV_against_the_top_on_the_structures_mesh": 0.0, "parting_Zn1–C2_Å": 2.32, "bonded": "Zn to 3 Co; C to 1 Co; N to 2 Co"}, "after": {"eV_against_the_top_on_the_structures_mesh": -0.18, "parting_Zn1–C2_Å": 3.17, "bonded": "Zn to 3 Co; C to 2 Co; H to 1 Co; N to 2 Co"}}, "at_the_top": {"bonds_to_the_slab_Å": {"Zn1–Co(s)": [2.35, 2.4, 2.48], "C2–Co(s)": [2.16], "N14–Co(s)": [2.07, 2.15]}, "own_bonds_Å": {"Zn1–C2": 2.32, "C2–C5": 1.53, "C9–C13": 1.51, "C13–N14": 1.42, "N14–C15": 1.51, "C15–C17": 1.52, "C15–C21": 1.53, "Zn1–N25": 1.98, "C13–N25": 1.31, "N25–C26": 1.47, "C26–C28": 1.53, "C26–C32": 1.53}, "bader_charge_e": -0.2, "bader_charges_e": {"Zn1": 0.62, "C2": -0.28, "C5": 0.02, "C9": 0.0, "C13": 0.94, "N14": -1.03, "C15": 0.3, "C17": 0.01, "C21": 0.01, "N25": -1.16, "C26": 0.34, "C28": 0.03, "C32": 0.01}, "work_function_eV": {"clean": 5.22, "with_it": 3.54}, "d_band_centre_of_the_bonded_atoms_when_clean_eV": -1.39, "moment_of_the_cell_μB": {"clean": 165.6, "with_it": 164.21}, "largest_move_of_a_slab_atom_Å": 0.22, "wavenumbers_cm-1": "88i 56 67 68 72 87 91 99 106 122 126 136 159 164 190 198 202 216 223 234 243 263 265 301 302 328 341 372 388 432 465 511 515 538 590 651 748 821 848 865 872 888 904 916 929 938 948 981 999 1019 1085 1091 1107 1118 1130 1134 1150 1181 1199 1202 1295 1321 1335 1339 1350 1356 1357 1362 1369 1379 1399 1404 1416 1423 1424 1424 1427 1431 1440 1444 1448 1450 1509 2622 2739 2784 2829 2906 2921 2924 2928 2929 2932 2938 2969 2983 2990 2992 2998 3000 3004 3005 3005 3023 3050", "structure_Å": "Zn1 0.00 0.00 1.95; C2 2.15 -0.82 2.24; H3 1.85 -0.09 3.03; H4 3.20 -0.47 2.09; C5 2.15 -2.22 2.86; H6 2.66 -2.22 3.84; H7 2.69 -2.95 2.22; H8 1.13 -2.63 2.99; C9 -2.45 3.11 3.32; H10 -2.46 4.08 2.82; H11 -2.36 3.27 4.41; H12 -3.41 2.62 3.14; C13 -1.33 2.26 2.79; N14 -0.40 2.79 1.86; C15 0.66 3.58 2.59; H16 1.32 4.01 1.80; C17 1.57 2.73 3.46; H18 1.03 2.23 4.28; H19 2.08 1.97 2.85; H20 2.35 3.36 3.91; C21 0.14 4.81 3.35; H22 -0.53 5.41 2.72; H23 1.00 5.44 3.63; H24 -0.38 4.53 4.28; N25 -1.17 1.02 3.19; C26 -2.03 0.38 4.20; H27 -2.44 1.16 4.86; C28 -1.15 -0.55 5.04; H29 -0.33 0.00 5.51; H30 -0.72 -1.35 4.40; H31 -1.75 -1.03 5.82; C32 -3.18 -0.38 3.54; H33 -2.79 -1.19 2.90; H34 -3.79 0.27 2.90; H35 -3.82 -0.83 4.31; Co(s) -1.15 -0.61 -0.07; Co(s) 1.44 -0.62 0.20; Co(s) 0.13 1.67 0.11; Co(s) -1.12 3.70 0.15"}}, "notes": ["Whatever has over nine atoms other than H is in a wider cell than the rest. Each energy is taken against its own cell's clean slab.", "In RPBE the reactant lies above the free molecule at this structure, so that method's rates here mean little.", "No barrier was sought between the gas and its adsorbed state."], "run_times": ["a search for a fragment's poses with the learned potential PET-MAD (135 atoms): 2,094 s on 16 vCPUs (Intel Xeon).", "a search for a step's saddles with the learned potential PET-MAD, 2 runs (135 atoms): 2,368 to 3,198 s each on 16 vCPUs (AMD EPYC).", "rev-vdW-DF2 search for a saddle and its ends in our DFT code, with the learned potential PET-MAD choosing the steps, 4 runs (135 atoms): 929 to 34,139 s each on 16 vCPUs (AMD EPYC, Intel Xeon).", "rev-vdW-DF2 relaxation of a slab in our DFT code (100 atoms): 225 s on 16 vCPUs (AMD EPYC).", "rev-vdW-DF2 single point on a slab in our DFT code, with a search for lower electronic states, 3 runs (100 to 135 atoms): 313 to 685 s each on 16 vCPUs (AMD EPYC, Intel Xeon).", "r²SCAN+rVV10 single point on a slab in our DFT code, with a search for lower electronic states, 2 runs (100 to 135 atoms): 836 to 854 s each on 16 vCPUs (Intel Xeon).", "optB88-vdW single point on a slab in our DFT code, with a search for lower electronic states, 2 runs (100 to 135 atoms): 289 to 378 s each on 16 vCPUs (AMD EPYC).", "RPBE single point on a slab in our DFT code, with a search for lower electronic states, 2 runs (100 to 135 atoms): 285 to 297 s each on 16 vCPUs (AMD EPYC).", "searches for saddles and their ends with a learned potential, and not DFT (135 atoms): 28 s on one shared H100.", "rev-vdW-DF2 relaxation of a held top in our DFT code, with the learned potential PET-MAD choosing the steps (135 atoms): 345 s on 16 vCPUs (AMD EPYC).", "rev-vdW-DF2 force constants of an adsorbate by finite differences in our DFT code, 6 runs (135 atoms): 1,555 to 3,709 s each on 16 vCPUs (AMD EPYC, Intel Xeon)."]}